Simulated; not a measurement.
{"formula": "La3MnPt8", "space_group": "R3m", "property": "magnetic ground state among collinear orders", "method": {"name": "r²SCAN", "program": "dft", "known_error": "On metals of V to Ni other than oxides and halides in our tests, it told rightly whether a magnet has a net moment or is an antiferromagnet in 82 of 96, made strong magnets' net moments 14% too large on average, and gave moments to 13 of 22 that have no magnetic order. Its competing phases and elements may have used any of our builds. Put on one zero, their energies agreed within 0.13 meV per atom in nine of ten, but about one magnetic run in fifty ended in another state."}, "notes": ["The moments are spins alone, and a site's is that within a sphere whose radius is about 0.4 of its atom's shortest bond.", "A label such as Pt1 counts that element's sites, in the structure's order.", "The values with spin–orbit coupling rest on a further run, with no atom moved and the spins started along c. All the others leave it out.", "The polarisation is averaged over about 0.1 eV.", "Moments that are too large can reverse the polarisation's sign, as they do in iron.", "In our tests r²SCAN made most magnetic metals' net moments too large, a few by over half. A weak moment can be several times too large, and even a large one may not be real."], "caution": "Some of these results are doubtful; see the notes after them.", "values": {"magnetic_order": "ferromagnetic", "kind_of_order_is_decided_in_this_method": false, "net_moment_μB_per_formula_unit": 4.75, "magnetisation_T": 0.24, "site_moments_μB": {"Mn": 4.45, "Pt1": 0.06, "Pt3": 0.04}, "spin_polarisation_at_fermi_level_percent": 1, "with_spin_orbit": {"sizes_of_spin_moments_μB": {"Mn": 4.45}, "net_spin_moment_μB_per_formula_unit": 4.78}, "without_it_on_the_same_k_points": {"sizes_of_spin_moments_μB": {"Mn": 4.45}, "net_spin_moment_μB_per_formula_unit": 4.74}, "list_of_orders": [{"order": "parallel spins", "energy_meV_per_magnetic_atom": 0}, {"order": "spins opposed in none of the Mn–Mn pairs at 5.48 Å and all at 9.47 Å", "energy_meV_per_magnetic_atom": 1.7}, {"order": "spins opposed in 2/3 of the Mn–Mn pairs at 5.48 Å and half at 9.47 Å", "energy_meV_per_magnetic_atom": 7.5}, {"order": "spins opposed in 2/3 of the Mn–Mn pairs at 5.48 Å and 1/3 at 9.47 Å", "energy_meV_per_magnetic_atom": 8.9}]}, "structure": {"cell": {"a": 5.48, "c": 26.771}, "sites": [["La", "3a", 0, 0, 0], ["La", "3a", 0, 0, 0.1289], ["La", "3a", 0, 0, 0.5158], ["Mn", "3a", 0, 0, 0.6446], ["Pt", "3a", 0, 0, 0.317], ["Pt", "3a", 0, 0, 0.8177], ["Pt", "9b", 0.1672, 0.8328, 0.4], ["Pt", "9b", 0.1674, 0.8326, 0.9019]], "relaxed_in": "r²SCAN", "starting_structure": "a calculated one from the Alexandria database"}, "ground_state": {"method": "r²SCAN", "program": "dft", "energy_above_hull_meV_per_atom": 68}, "notes_on_the_results": {"notes": ["By their coarse meshes of k-points, the list's energies can be several meV off.", "The magnetic order is undecided, since the lowest states are too close to rank with confidence. One of them has opposed spins and no net moment, and the values are for another.", "This is the lowest state found from five collinear starts. The list's distances and energies, per Mn, are from rougher runs with fewer k-points, on the structure relaxed from parallel spins. With the full k-points, and relaxed only where that promised a gain, the best other state lies 1.2 meV per Mn higher. The list leaves out further states, from +8.9 up."]}}